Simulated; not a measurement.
{"formula": "SrNiGeSi2", "space_group": "I4mm", "property": "band gap", "method": {"name": "HSE06, without phonons or spin–orbit coupling", "program": "dft", "known_error": "In our tests HSE06 closed several narrow gaps, of up to 0.3 eV, and an optical one of 0.75 eV. A zero can also be false where the real crystal has a lower symmetry."}, "values": {"band_gap_eV": 0.0}, "structure": {"cell": {"a": 4.214, "c": 9.952}, "sites": [["Sr", "2a", 0, 0, 0], ["Ni", "2a", 0, 0, 0.3464], ["Ge", "2a", 0, 0, 0.5922], ["Si", "4b", 0, 0.5, 0.2501]], "relaxed_in": "r²SCAN", "starting_structure": "a calculated one from the Open Quantum Materials Database"}, "ground_state": {"method": "r²SCAN", "program": "dft", "energy_above_hull_meV_per_atom": 58, "band_gap_eV": 0.0, "magnetic_order": "none"}, "run_times": {"this_property": ["HSE06 single point with band energies (5 atoms, 243 k-points, bands at 6 k-points): 20 s on 16 vCPUs (AMD EPYC)."]}}